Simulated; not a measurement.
{"formula": "C26H26Br2O2P2", "space_group": "P-1", "property": "spin–orbit splittings at the band edges", "method": {"name": "r²SCAN with spin–orbit coupling", "program": "dft", "known_error": "In our tests on 11 semiconductors with no atom heavier than tellurium, r²SCAN's split-off energies were typically 5% under the measured ones (in Carrier and Wei, arXiv:cond-mat/0403409), while its gaps are usually too narrow, and its spin splittings have had only one test against measurement (Sakano et al., arXiv:1205.3005)."}, "notes": ["The bands, and so the gap, were made self-consistent with spin–orbit coupling, with no atom moved.", "The crystal has an inversion, which with time reversal keeps every level twofold, so no band's spins are split.", "Coordinates of k are in the reciprocal axes of the conventional cell.", "The remaining notes are on the crystal's structure and ground state.", "In a crystal of molecules, the gap in r²SCAN+rVV10 was typically 35 to 45% narrower than by G₀W₀ in our tests."], "caution": "The crystal's structure or ground state is in some doubt; see the notes after the results.", "values": {"r²SCAN_gap_without_the_coupling_eV": 3.47, "r²SCAN_gap_with_the_coupling_eV": 3.4, "valence_top_at": "zone-boundary point k = (0.5, −0.5, 0.5)", "conduction_bottom_at": "zone-boundary point k = (0.5, −0.5, 0)", "valence_spin_splitting_meV": 0, "valence_spin_splitting_coefficient_α_eV_Å": 0, "conduction_spin_splitting_meV": 0, "conduction_spin_splitting_coefficient_α_eV_Å": 0}, "structure": {"cell": {"a": 6.79, "b": 9.045, "c": 10.657, "alpha": 109.89, "beta": 92.91, "gamma": 98.29}, "sites": [["C", "2i", 0.0329, 0.3298, 0.3125], ["C", "2i", 0.0393, 0.5295, 0.6706], ["C", "2i", 0.0531, 0.0573, 0.5676], ["C", "2i", 0.0897, 0.7984, 0.6705], ["C", "2i", 0.1191, 0.2884, 0.8821], ["C", "2i", 0.1316, 0.1271, 0.8527], ["C", "2i", 0.2327, 0.4032, 0.9935], ["C", "2i", 0.2331, 0.5166, 0.6372], ["C", "2i", 0.2834, 0.7852, 0.6348], ["C", "2i", 0.2526, 0.0816, 0.9383], ["C", "2i", 0.354, 0.6439, 0.6183], ["C", "2i", 0.3582, 0.3579, 0.076], ["C", "2i", 0.3656, 0.1975, 0.0497], ["H", "2i", 0.0006, 0.172, 0.5954], ["H", "2i", 0.0199, 0.3236, 0.8187], ["H", "2i", 0.0606, 0.5696, 0.3188], ["H", "2i", 0.1831, 0.3193, 0.286], ["H", "2i", 0.2261, 0.5287, 0.0165], ["H", "2i", 0.2164, 0.0807, 0.5681], ["H", "2i", 0.3002, 0.9632, 0.2951], ["H", "2i", 0.2914, 0.4074, 0.6254], ["H", "2i", 0.2592, 0.9566, 0.9175], ["H", "2i", 0.3781, 0.8835, 0.6194], ["H", "2i", 0.4478, 0.4496, 0.1618], ["H", "2i", 0.5039, 0.6338, 0.5901], ["H", "2i", 0.5419, 0.8375, 0.8831], ["P", "2i", 0.0029, 0.9821, 0.7012], ["O", "2i", 0.228, 0.0562, 0.2943], ["Br", "2i", 0.4102, 0.7776, 0.3092]], "relaxed_in": "r²SCAN+rVV10", "starting_structure": "a measured one from the Crystallography Open Database"}, "ground_state": {"method": "r²SCAN+rVV10", "program": "dft", "energy_above_hull_meV_per_atom": 138, "magnetic_order": "none"}, "notes_on_the_results": {"notes": ["Without the coupling, the valence edge at the zone-boundary point k = (0.5, −0.5, 0) has three levels within 209 meV. With it, the second pair of levels there lies 127 meV lower than the first, and the third 271 meV lower. The closest fit to one threefold level has a split-off energy of 148 meV. That doesn't count as a value, since without the coupling another level lies only 123 meV beyond them, and may be among those pairs.", "Without the coupling, the conduction edge isn't a threefold level that lies clear of the other bands, so it gets no split-off energy.", "The remaining notes are on the crystal's structure and ground state.", "The crystal's relaxation moved far from the starting structure."]}, "run_times": {"this_property": ["r²SCAN single point, 2 runs (58 atoms): 9 s (24 k-points) and 37 s (72 k-points) on 16 vCPUs.", "r²SCAN single point with band energies, 3 runs (58 atoms, 24 k-points): from 11 s (bands at 38 k-points) to 20 s (bands at 78 k-points) on 16 vCPUs, summing to 44 s.", "r²SCAN+SOC single point with band energies (58 atoms, 24 k-points, with a search for the band edges over many further k-points): 32 s on 16 vCPUs (Intel Xeon).", "Together these used 33 vCPU-minutes."]}}